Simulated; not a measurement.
{"formula": "Hf3Zr3MnSb2", "space_group": "P-62m", "property": "magnetocrystalline anisotropy and orbital moments", "method": {"name": "r²SCAN with spin–orbit coupling, in the projected form, by second variation, summed by tetrahedra", "program": "dft", "known_error": "On 20 ferromagnetic metals in our tests, given their measured structures and orders, it had the measured easy direction for 16 and the anisotropy constant within a factor of two for 10, but another order can reverse its sign. r²SCAN has no unique form for spins that can tilt. On 60 random magnets with small cells, in the DFT code but with smearing, older PAW data and coarser k-meshes, the spin–orbit part in its multicollinear form, which we trust less, differed from the projected form's by a median of 21%, and had the other sign for 6. In the projected form, second variation came within 10% of self-consistent runs for 56 of the 58 of those that had both."}, "notes": ["With so heavy an element, second variation can be a third off a self-consistent result.", "The anisotropy is for 0 K, and includes the dipolar energy. We haven't tested the orbital moments against measurements.", "The remaining notes are on the crystal's structure and ground state.", "r²SCAN can give a metal moments that are too large, or that the real one lacks, and can choose the wrong order."], "structure": {"cell": {"a": 7.686, "c": 3.763}, "sites": [["Hf", "3f", 0.2396, 0, 0], ["Zr", "3g", 0.5997, 0, 0.5], ["Mn", "1b", 0, 0, 0.5], ["Sb", "2c", "1/3", "2/3", 0]], "relaxed_in": "r²SCAN", "starting_structure": "a calculated one from the Open Quantum Materials Database"}, "values": {"anisotropy_constant_MJ_per_m3": 0.96, "anisotropy_energy_meV_per_magnetic_atom": 1.2, "easy_axis": "c", "direction_is_clear_of_the_k_point_error": true, "orbital_moments_μB": {"spins along c": {"Hf": -0.014, "Zr": 0.001, "Mn": -0.042}, "spins along b": {"Hf": -0.01, "Zr": 0.004, "Mn": -0.043}}}, "ground_state": {"method": "r²SCAN", "program": "dft", "energy_above_hull_meV_per_atom": 0, "magnetic_order": "antiferromagnetic"}, "notes_on_the_results": {"notes": ["In the calculated order, spins are parallel out to 7.53 Å, and opposed in 2/3 of the Mn–Mn pairs at 7.69 Å and in 2/3 at 8.56 Å. The real crystal's pattern can be another.", "Spin–orbit coupling is added to the collinear state by second variation. In r²SCAN the spin moments within atomic spheres are Hf ±0.05; Zr ±0.05 and ±0.01; Mn ±2.83 μB.", "The easiest direction is c. Spins along b cost 1.16 meV per magnetic atom more, and along [210], the hardest, 1.16. The barrier between the first two is K = 0.96 MJ/m³, to within about 0.11 from the k-points and how they are summed. The order has less symmetry than the crystal, and this is for the domain whose spins are reversed by the shortest step along [110] and kept by that along b.", "In meV per magnetic atom, the energy along b less that along c is made of +1.40 from spin–orbit coupling in second variation with smearing, −0.26 from removing the smearing and +0.01 from the dipolar fields between the atoms (without a sample's shape). Half the change in each element's spin–orbit energy is Hf +0.92, Zr +0.24, Mn +0.15, Sb +0.00. That splits what two elements cause together equally between them, and would add up to the first part if second order were exact.", "Orbital moments are means over a site's atoms, projected on orthogonalised (Löwdin) atomic orbitals, in second variation, and positive where parallel to the atom's spin.", "The dipolar part is summed over the spin density of the run without spin–orbit coupling. It leaves out each atom's field on itself, taking an atom to be all the points that lie nearest to it.", "In its projected form, r²SCAN sees the spin density only along the direction that is being tested, so a tilt of the spins away from that direction has no exchange field.", "The finest k-mesh has 4,050 points. The directions' energies are summed on it by tetrahedra, which have no smearing but converge more slowly with the k-mesh. The density, the spin and orbital moments and the elements' shares have a Gaussian smearing of 0.1 eV. The PAW data and the cutoff, of 528 eV, are the defaults of the DFT code."]}, "run_times": {"this_property": ["r²SCAN single point (18 atoms, 150 k-points, spin-polarised): 36 s on 16 vCPUs (Intel Xeon).", "NumPy and SciPy, dipolar sum over the spin density: 5 s on 16 vCPUs (Intel Xeon).", "r²SCAN single point with force-theorem magnetic anisotropy, continued from the converged state, 2 runs (18 atoms, 150 k-points, spin-polarised): 11 min (1,200-point k-mesh for the non-self-consistent bands) and 27 min (4,050-point k-mesh for the non-self-consistent bands) on 16 vCPUs (Intel Xeon).", "Together these used 10 vCPU-hours."]}}